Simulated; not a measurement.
{"formula": "HfZrSi2O8", "space_group": "I-4m2", "property": "Pockels effect", "method": {"name": "r²SCAN perturbation theory for χ⁽²⁾, the Raman tensors, the Born charges and the vibrations at Γ, in a clamped cell at 0 K and at low optical frequency", "program": "The DFT code, with our own scripts for combining those by Veithen, Gonze and Ghosez's formula", "known_error": "In our tests on ten bulk crystals with gaps over 1.5 eV in r²SCAN, a main entry was typically 16% from the measured one and 0.6 to 1.3 times it, but three or four times off against films of AlN and GaN, and other entries were rougher."}, "notes": ["r is in Voigt's notation, with x, y and z along a, b and c. Symmetry gives the entries that aren't listed, and all change sign in the inverted crystal.", "Each largest value is over all polarisations of the light and directions of the field. The field's sense, which isn't given, is the one that makes r positive, and its parts' signs follow that.", "A field E changes the refractive index n by −n³rE/2.", "The values leave out spin–orbit coupling.", "The remaining notes are on the crystal's structure and ground state.", "The gap in r²SCAN is typically 20 to 30% too narrow, by our tests."], "values": {"largest_r_pm_per_V": 0.16, "largest_n3r_pm_per_V": 1.23, "largest_n3r_over_the_permittivity_along_the_field_pm_per_V": 0.1, "of_the_largest_r": {"light_polarised": "at θ = 46° from z and φ = 0° from x", "field": "at θ = 82° from z and φ = 180° from x", "electrons_part_pm_per_V": 0.01, "ions_part_pm_per_V": 0.15, "clamped_permittivity_along_the_field": 12.1, "vibrations_that_give_most": [{"frequency_cm-1": 262, "part_pm_per_V": -0.46, "kinetic_energy": "48% on O, 32% on Zr and 11% on Si"}, {"frequency_cm-1": 347, "part_pm_per_V": 0.36, "kinetic_energy": "58% on O, 22% on Si and 16% on Zr"}, {"frequency_cm-1": 209, "part_pm_per_V": 0.19, "kinetic_energy": "90% on O"}]}, "r_pm_per_V": {"r51": 0.16, "r13": -0.05}, "electrons_parts_pm_per_V": {"r51": 0.01, "r13": 0.02}, "ions_parts_pm_per_V": {"r51": 0.15, "r13": -0.06}, "refractive_indices_for_light_polarised": {"across c": 1.93, "along c": 1.981}}, "structure": {"cell": {"a": 6.603, "c": 5.98}, "sites": [["Hf", "2a", 0, 0, 0], ["Zr", "2c", 0, 0.5, 0.25], ["Si", "2b", 0, 0, 0.5], ["Si", "2d", 0, 0.5, 0.75], ["O", "8i", 0.1836, 0, 0.6804], ["O", "8i", 0.315, 0, 0.0712]], "relaxed_in": "r²SCAN", "starting_structure": "a calculated one from the Alexandria database"}, "ground_state": {"method": "r²SCAN", "program": "dft", "energy_above_hull_meV_per_atom": 0, "magnetic_order": "none"}, "notes_on_the_results": {"notes": ["The electrons' response keeps r²SCAN's own gap, which is about 5.4 eV on its k-mesh, though a mesh can miss the band edges. The cell is clamped, as above its acoustic resonances, so the part that a piezoelectric strain adds is left out.", "The product n³r is largest for about the same light and field as r.", "The ratio of n³r to the clamped permittivity along the field is largest for about the same light and field as r."]}, "run_times": {"this_property": ["r²SCAN DFPT Raman tensors and χ⁽²⁾ with their ground state (12 atoms, 3×3×3 k-mesh, 4×4×4 k-mesh for the density and further k-points of its own for the field's response): 24 s on 16 vCPUs (AMD EPYC).", "r²SCAN DFPT Γ-point phonons, permittivity and Born charges with their ground state (12 atoms, 4×4×4 k-mesh, further k-points of its own for the field's response): 17 s on 16 vCPUs (AMD EPYC).", "Together these used 11 vCPU-minutes."]}}